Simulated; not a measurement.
{"material": "amorphous TiO₂ on InGaAs₂", "family": "amorphous insulators on silicon, germanium and other cubic channels", "design": {"channel": "InGaAs2", "host": "Ti", "guest": null, "share": 0.5, "nitrogen": 0}, "what": "one periodic stack of amorphous TiO₂ and InGaAs₂(001), with two interfaces", "formula": "Ga24In24Ti48As40O108", "method": "A stack is periodic, with two abrupt interfaces on InGaAs₂(001), and has no native oxide, interlayer, hydrogen or fixed charge. Both of the channel's faces end in Ga and In. The insulator has just enough extra anions to take the electrons of the faces' cut bonds. The channel is an unstrained, ordered cell of eight atoms, and not a random alloy. The insulator was melted and quenched between the faces by the learned potential PET-MAD, with every mass set to 25 u, under restraints that keep the channel whole, its back bonds free of anions, the anions apart and the film unpolarised. Then r²SCAN relaxed it for up to about eight steps at one k-point, with the channel's inner planes held, and lined up the two sides by the potentials at their atoms. The insulator's edges are medians over 6 cells of the glass alone, which PET-MAD quenched and r²SCAN relaxed. They are from PBE0 with 1/ε∞ of exact exchange, in one snapshot of PET-MAD's zero-point and 300 K vibrations. The channel's edges are HSE06's at r²SCAN's lattice, with the valence edge raised as spin–orbit coupling raises r²SCAN's. The code is our DFT code, but for the channel's lattice and spin–orbit shift and the glass's ε∞, which are VASP's.", "check_against_measurements": {"summary": "This method failed its check, against internal photoemission from one group on 12 channels and photoemission from seven groups on silicon. Between channels, a change in the insulator's conduction edge over the channel's valence edge was 0.68 eV off (root mean square), where 0.5 was allowed and predicting no change gives 0.70. A change of insulator was 0.69 eV off for electrons, against 0.64, and 0.87 for holes, against 0.92. Without silica, both were about twice as far off as predicting no change. Against internal photoemission, the conduction edges of insulators other than silica lay 0.5 eV too low on silicon, on average, and 0.5 eV too high on germanium. Barriers for holes were 0.7 eV too high on average, and Al₂O₃'s and HfO₂'s on silicon 0.9 to 2.3 eV too high. Nine of the alloy channels weren't compared, SiGe among them. The channel's gap, which the barrier for electrons subtracts, is unchecked, as are the density, the permittivity and the bonds.", "properties": {}}, "caveats": ["The potential feels no long-range field, and it sets where the ions near the interface end up, and so the interface's dipole. Melting eight pairs again in r²SCAN moved their mean barriers by up to 0.7 eV, and the standard errors leave that out.", "A stack has a gap if r²SCAN gives it over 0.3 eV at its one k-point. The others are averaged in, and the mean is unsound if they are the majority.", "By our own rule, a cell is partly crystallised if its cations' strongest Bragg peak is over half a perfect crystal's. Glassy ones have 0.15 to 0.4 of it, and some lie between.", "The hybrid's gaps of these glasses can miss those of real films by about 2 eV either way. Silica's is 9.9 eV against a measured 8.9 (Afanas'ev and Stesmans, 2000)."], "this_stack": {"electron_barrier_ev": 1.28, "hole_barrier_ev": 2.86, "r2scan_gap_at_one_k_point_ev": 1.187}, "mean_of_all_stacks": {"electron_barrier_ev": 1.386, "hole_barrier_ev": 2.753, "percent_with_a_gap": 100.0}, "partly_crystallised": false, "strongest_bragg_peak_of_the_cations": 0.188, "mean_atom_of_the_channel_faces": {"bonds_to_insulator_anions": 2.625, "bonds_to_insulator_cations": 0.312, "bonds_along_the_face": 0.0, "share_with_under_four_bonds": 0.0}, "largest_force_left_ev_angstrom": 0.1, "quench_ps": 13.8, "structure_from_learned_potential": {"lattice_angstrom": [[11.782, 0.0, 0.0], [0.0, 11.782, 0.0], [0.0, 0.0, 33.566]], "sites_fractional": [["Ga", 0.9711, 0.9693, 0.4365], ["In", 0.2915, 0.2828, 0.4429], ["Ga", 0.9703, 0.4543, 0.439], ["In", 0.1817, 0.7308, 0.4607], ["Ga", 0.4866, 0.0581, 0.4552], ["In", 0.7396, 0.2304, 0.4391], ["Ga", 0.5019, 0.5163, 0.4231], ["In", 0.7245, 0.7374, 0.4289], ["As", 0.1182, 0.3671, 0.3965], ["As", 0.3872, 0.1322, 0.3961], ["As", 0.1152, 0.8603, 0.3994], ["As", 0.3668, 0.6453, 0.3943], ["As", 0.6149, 0.3651, 0.3932], ["As", 0.8823, 0.1174, 0.3951], ["As", 0.5935, 0.882, 0.3959], ["As", 0.8864, 0.6146, 0.3973], ["Ga", 0.0008, 0.2483, 0.3519], ["In", 0.249, 0.9953, 0.3536], ["Ga", 0.9981, 0.7433, 0.3521], ["In", 0.2489, 0.5026, 0.3521], ["Ga", 0.4999, 0.249, 0.3489], ["In", 0.7416, 0.9886, 0.3523], ["Ga", 0.4966, 0.7512, 0.351], ["In", 0.7507, 0.4967, 0.3511], ["As", 0.1151, 0.125, 0.3071], ["As", 0.385, 0.375, 0.3071], ["As", 0.1151, 0.625, 0.3071], ["As", 0.385, 0.875, 0.3071], ["As", 0.6151, 0.125, 0.3071], ["As", 0.885, 0.375, 0.3071], ["As", 0.6151, 0.625, 0.3071], ["As", 0.885, 0.875, 0.3071], ["Ga", 0.0, 0.0, 0.2632], ["In", 0.25, 0.25, 0.2632], ["Ga", 0.0, 0.5, 0.2632], ["In", 0.25, 0.75, 0.2632], ["Ga", 0.5, 0.0, 0.2632], ["In", 0.75, 0.25, 0.2632], ["Ga", 0.5, 0.5, 0.2632], ["In", 0.75, 0.75, 0.2632], ["As", 0.1151, 0.375, 0.2194], ["As", 0.385, 0.125, 0.2194], ["As", 0.1151, 0.875, 0.2194], ["As", 0.385, 0.625, 0.2194], ["As", 0.6151, 0.375, 0.2194], ["As", 0.885, 0.125, 0.2194], ["As", 0.6151, 0.875, 0.2194], ["As", 0.885, 0.625, 0.2194], ["Ga", 0.0, 0.25, 0.1755], ["In", 0.25, 0.0, 0.1755], ["Ga", 0.0, 0.75, 0.1755], ["In", 0.25, 0.5, 0.1755], ["Ga", 0.5, 0.25, 0.1755], ["In", 0.75, 0.0, 0.1755], ["Ga", 0.5, 0.75, 0.1755], ["In", 0.75, 0.5, 0.1755], ["As", 0.1151, 0.125, 0.1316], ["As", 0.385, 0.375, 0.1316], ["As", 0.1151, 0.625, 0.1316], ["As", 0.385, 0.875, 0.1316], ["As", 0.6151, 0.125, 0.1316], ["As", 0.885, 0.375, 0.1316], ["As", 0.6151, 0.625, 0.1316], ["As", 0.885, 0.875, 0.1316], ["Ga", 0.9936, 0.0075, 0.0872], ["In", 0.2409, 0.2602, 0.0881], ["Ga", 0.006, 0.4969, 0.0856], ["In", 0.2427, 0.7515, 0.0853], ["Ga", 0.4958, 0.0014, 0.0911], ["In", 0.7587, 0.2465, 0.0876], ["Ga", 0.4959, 0.5034, 0.0882], ["In", 0.7516, 0.7477, 0.0871], ["As", 0.1393, 0.4012, 0.0406], ["As", 0.3675, 0.1136, 0.0521], ["As", 0.0946, 0.8785, 0.0422], ["As", 0.3794, 0.6218, 0.0404], ["As", 0.6189, 0.377, 0.0488], ["As", 0.8947, 0.1372, 0.0371], ["As", 0.6171, 0.8881, 0.0484], ["As", 0.8851, 0.6247, 0.0402], ["Ga", 0.0505, 0.2556, 0.9996], ["In", 0.2331, 0.9972, 0.9996], ["Ga", 0.9469, 0.7902, 0.9981], ["In", 0.3244, 0.5091, 0.9731], ["Ga", 0.4964, 0.2411, 0.0173], ["In", 0.7246, 0.0301, 0.0014], ["Ga", 0.5196, 0.7463, 0.0088], ["In", 0.738, 0.5035, 0.0005], ["Ti", 0.574, 0.7754, 0.6853], ["O", 0.2936, 0.5587, 0.8508], ["O", 0.9233, 0.8521, 0.5537], ["Ti", 0.4174, 0.481, 0.5723], ["O", 0.0454, 0.038, 0.5644], ["O", 0.9833, 0.4565, 0.498], ["O", 0.2558, 0.5356, 0.7152], ["Ti", 0.093, 0.895, 0.5317], ["O", 0.6453, 0.622, 0.8038], ["O", 0.9441, 0.5283, 0.9285], ["O", 0.293, 0.4486, 0.5334], ["Ti", 0.6487, 0.6105, 0.5098], ["O", 0.701, 0.8555, 0.8082], ["O", 0.1606, 0.6644, 0.6457], ["O", 0.843, 0.8557, 0.7014], ["Ti", 0.3747, 0.8556, 0.9328], ["O", 0.0655, 0.6865, 0.7243], ["O", 0.8444, 0.6075, 0.8556], ["Ti", 0.3257, 0.4542, 0.7532], ["O", 0.7702, 0.9886, 0.5286], ["Ti", 0.7826, 0.1452, 0.7276], ["Ti", 0.2976, 0.2531, 0.9552], ["O", 0.5808, 0.1459, 0.985], ["Ti", 0.712, 0.2405, 0.8175], ["Ti", 0.9572, 0.6337, 0.7585], ["O", 0.5462, 0.9299, 0.6961], ["O", 0.6954, 0.1058, 0.8459], ["O", 0.3063, 0.7364, 0.9008], ["O", 0.5791, 0.6354, 0.8798], ["O", 0.187, 0.5535, 0.4802], ["O", 0.0302, 0.7581, 0.4969], ["O", 0.7695, 0.7124, 0.9248], ["O", 0.8417, 0.5079, 0.7728], ["Ti", 0.5982, 0.6024, 0.9352], ["O", 0.0068, 0.1743, 0.629], ["O", 0.0515, 0.4011, 0.6416], ["O", 0.2975, 0.9201, 0.6273], ["O", 0.1709, 0.5816, 0.9477], ["Ti", 0.0152, 0.284, 0.6779], ["O", 0.5808, 0.2818, 0.792], ["O", 0.864, 0.3766, 0.568], ["Ti", 0.689, 0.1191, 0.5259], ["Ti", 0.8894, 0.9978, 0.5687], ["O", 0.6257, 0.4752, 0.7381], ["O", 0.4312, 0.5515, 0.7731], ["O", 0.7451, 0.3815, 0.8388], ["O", 0.7771, 0.2375, 0.508], ["Ti", 0.2373, 0.928, 0.6772], ["Ti", 0.8384, 0.3847, 0.5123], ["O", 0.4541, 0.2187, 0.6585], ["O", 0.0181, 0.3225, 0.9512], ["O", 0.9276, 0.7343, 0.6395], ["Ti", 0.7671, 0.5244, 0.8205], ["O", 0.8098, 0.2067, 0.7794], ["Ti", 0.1554, 0.5055, 0.8291], ["O", 0.1691, 0.3115, 0.4865], ["O", 0.7192, 0.4793, 0.5167], ["O", 0.5264, 0.544, 0.6057], ["Ti", 0.7289, 0.9554, 0.8492], ["O", 0.8872, 0.7601, 0.7743], ["O", 0.6545, 0.6895, 0.5584], ["Ti", 0.5617, 0.6058, 0.7514], ["Ti", 0.5581, 0.0727, 0.6792], ["O", 0.6524, 0.9799, 0.945], ["O", 0.2327, 0.1621, 0.5483], ["O", 0.593, 0.6074, 0.4572], ["Ti", 0.3431, 0.5446, 0.4933], ["O", 0.6224, 0.6398, 0.9904], ["Ti", 0.378, 0.8563, 0.5167], ["Ti", 0.6009, 0.7439, 0.84], ["Ti", 0.5615, 0.6927, 0.5995], ["O", 0.633, 0.3202, 0.6088], ["O", 0.084, 0.3243, 0.5643], ["O", 0.9927, 0.9682, 0.4918], ["O", 0.7178, 0.2995, 0.718], ["O", 0.2324, 0.1827, 0.6255], ["O", 0.7685, 0.7103, 0.4925], ["O", 0.7109, 0.1024, 0.6695], ["O", 0.0015, 0.7491, 0.949], ["O", 0.4152, 0.3056, 0.578], ["O", 0.1815, 0.1649, 0.9795], ["Ti", 0.7972, 0.4433, 0.7186], ["O", 0.2234, 0.4166, 0.7922], ["Ti", 0.3796, 0.1532, 0.5396], ["O", 0.3422, 0.7094, 0.4939], ["O", 0.6582, 0.7505, 0.735], ["O", 0.4635, 0.9212, 0.4806], ["O", 0.154, 0.794, 0.5691], ["O", 0.0861, 0.5473, 0.5699], ["O", 0.5554, 0.1517, 0.5539], ["Ti", 0.4995, 0.0538, 0.944], ["O", 0.6769, 0.7035, 0.6458], ["O", 0.5632, 0.1521, 0.7262], ["O", 0.8415, 0.9299, 0.8867], ["Ti", 0.1347, 0.4223, 0.5172], ["O", 0.3931, 0.4378, 0.4566], ["O", 0.0555, 0.584, 0.7983], ["O", 0.2235, 0.8982, 0.503], ["O", 0.8333, 0.8851, 0.9778], ["O", 0.883, 0.974, 0.625], ["O", 0.4091, 0.3386, 0.7303], ["O", 0.2374, 0.3796, 0.9346], ["O", 0.7626, 0.0045, 0.7501], ["O", 0.8683, 0.5336, 0.614], ["O", 0.3849, 0.9972, 0.5528], ["Ti", 0.4002, 0.6358, 0.8754], ["O", 0.6789, 0.4808, 0.9419], ["O", 0.4551, 0.7989, 0.5634], ["Ti", 0.8441, 0.1357, 0.6373], ["Ti", 0.8868, 0.8202, 0.4988], ["Ti", 0.9975, 0.4407, 0.5947], ["Ti", 0.1959, 0.6686, 0.6982], ["Ti", 0.9423, 0.8697, 0.6623], ["O", 0.9339, 0.376, 0.7124], ["O", 0.7974, 0.1305, 0.5848], ["Ti", 0.1456, 0.7239, 0.9266], ["O", 0.8621, 0.5997, 0.7069], ["O", 0.8515, 0.8682, 0.4472], ["O", 0.5151, 0.0474, 0.6218], ["O", 0.4843, 0.7671, 0.9548], ["O", 0.4456, 0.9594, 0.9032], ["Ti", 0.4304, 0.9233, 0.6022], ["O", 0.8409, 0.3744, 0.4533], ["Ti", 0.9149, 0.6537, 0.903], ["O", 0.2193, 0.8609, 0.9519], ["O", 0.8423, 0.2966, 0.6437], ["O", 0.4893, 0.6652, 0.7045], ["O", 0.0853, 0.9211, 0.6742], ["Ti", 0.5627, 0.3041, 0.7398], ["O", 0.3179, 0.5916, 0.589], ["O", 0.0641, 0.6888, 0.8827], ["O", 0.4407, 0.5538, 0.9271], ["O", 0.4983, 0.8063, 0.6344], ["Ti", 0.7631, 0.4009, 0.6195], ["O", 0.9102, 0.1498, 0.6972], ["O", 0.0883, 0.4295, 0.871], ["Ti", 0.0789, 0.4397, 0.9249], ["O", 0.3868, 0.3324, 0.9905], ["Ti", 0.8195, 0.6296, 0.6553], ["O", 0.1593, 0.265, 0.6961], ["Ti", 0.1192, 0.1791, 0.5866], ["Ti", 0.2918, 0.2034, 0.6739], ["Ti", 0.5197, 0.223, 0.6066], ["O", 0.4536, 0.7444, 0.835], ["Ti", 0.7735, 0.8486, 0.7517], ["O", 0.484, 0.5453, 0.5276], ["Ti", 0.7578, 0.8683, 0.9272], ["O", 0.2979, 0.0646, 0.6954], ["O", 0.3922, 0.1651, 0.4867], ["O", 0.4041, 0.1738, 0.9295], ["O", 0.6277, 0.1115, 0.4729], ["Ti", 0.1789, 0.6577, 0.593], ["O", 0.6409, 0.8611, 0.8795], ["O", 0.7327, 0.4807, 0.6662], ["O", 0.2758, 0.8025, 0.7045], ["O", 0.4034, 0.9721, 0.9757]]}, "structure_after_r2scan": {"lattice_angstrom": [[11.782, 0.0, 0.0], [0.0, 11.782, 0.0], [0.0, 0.0, 33.566]], "sites_fractional": [["Ga", 0.9795, 0.9724, 0.4367], ["In", 0.3027, 0.2852, 0.443], ["Ga", 0.9778, 0.4573, 0.4389], ["In", 0.1985, 0.7315, 0.4584], ["Ga", 0.5005, 0.0563, 0.4534], ["In", 0.7483, 0.2363, 0.4379], ["Ga", 0.5118, 0.5195, 0.4243], ["In", 0.7367, 0.7428, 0.4303], ["As", 0.1239, 0.3659, 0.3971], ["As", 0.3925, 0.133, 0.3961], ["As", 0.1189, 0.8606, 0.3986], ["As", 0.3736, 0.647, 0.3952], ["As", 0.6185, 0.367, 0.393], ["As", 0.8898, 0.12, 0.395], ["As", 0.5994, 0.882, 0.3968], ["As", 0.892, 0.6166, 0.3973], ["Ga", 0.0041, 0.2514, 0.3516], ["In", 0.251, 0.9969, 0.3539], ["Ga", 0.9997, 0.7456, 0.3516], ["In", 0.2511, 0.5048, 0.3529], ["Ga", 0.5017, 0.2509, 0.3488], ["In", 0.7451, 0.9922, 0.3528], ["Ga", 0.5004, 0.7542, 0.351], ["In", 0.7541, 0.5001, 0.3512], ["As", 0.1151, 0.125, 0.3071], ["As", 0.385, 0.375, 0.3071], ["As", 0.1151, 0.625, 0.3071], ["As", 0.385, 0.875, 0.3071], ["As", 0.6151, 0.125, 0.3071], ["As", 0.885, 0.375, 0.3071], ["As", 0.6151, 0.625, 0.3071], ["As", 0.885, 0.875, 0.3071], ["Ga", 0.0, 0.0, 0.2632], ["In", 0.25, 0.25, 0.2632], ["Ga", 0.0, 0.5, 0.2632], ["In", 0.25, 0.75, 0.2632], ["Ga", 0.5, 0.0, 0.2632], ["In", 0.75, 0.25, 0.2632], ["Ga", 0.5, 0.5, 0.2632], ["In", 0.75, 0.75, 0.2632], ["As", 0.1151, 0.375, 0.2194], ["As", 0.385, 0.125, 0.2194], ["As", 0.1151, 0.875, 0.2194], ["As", 0.385, 0.625, 0.2194], ["As", 0.6151, 0.375, 0.2194], ["As", 0.885, 0.125, 0.2194], ["As", 0.6151, 0.875, 0.2194], ["As", 0.885, 0.625, 0.2194], ["Ga", 0.0, 0.25, 0.1755], ["In", 0.25, 0.0, 0.1755], ["Ga", 0.0, 0.75, 0.1755], ["In", 0.25, 0.5, 0.1755], ["Ga", 0.5, 0.25, 0.1755], ["In", 0.75, 0.0, 0.1755], ["Ga", 0.5, 0.75, 0.1755], ["In", 0.75, 0.5, 0.1755], ["As", 0.1151, 0.125, 0.1316], ["As", 0.385, 0.375, 0.1316], ["As", 0.1151, 0.625, 0.1316], ["As", 0.385, 0.875, 0.1316], ["As", 0.6151, 0.125, 0.1316], ["As", 0.885, 0.375, 0.1316], ["As", 0.6151, 0.625, 0.1316], ["As", 0.885, 0.875, 0.1316], ["Ga", 0.9923, 0.0091, 0.0862], ["In", 0.2391, 0.2626, 0.0881], ["Ga", 0.0051, 0.4981, 0.0852], ["In", 0.2414, 0.7524, 0.0847], ["Ga", 0.4946, 0.0027, 0.0906], ["In", 0.7582, 0.2474, 0.087], ["Ga", 0.4951, 0.504, 0.0879], ["In", 0.7496, 0.7502, 0.0867], ["As", 0.1389, 0.4045, 0.0396], ["As", 0.3669, 0.1166, 0.0515], ["As", 0.0933, 0.879, 0.0411], ["As", 0.3781, 0.6225, 0.0395], ["As", 0.6163, 0.3772, 0.0478], ["As", 0.8937, 0.1399, 0.0352], ["As", 0.6153, 0.8908, 0.0469], ["As", 0.8843, 0.628, 0.0394], ["Ga", 0.0516, 0.2594, 0.9974], ["In", 0.2317, 0.0027, 0.9995], ["Ga", 0.9429, 0.7935, 0.9966], ["In", 0.3242, 0.513, 0.9713], ["Ga", 0.494, 0.2425, 0.0151], ["In", 0.7209, 0.0337, 0.9995], ["Ga", 0.5169, 0.7489, 0.0079], ["In", 0.7345, 0.5075, 0.0007], ["Ti", 0.5823, 0.7736, 0.6844], ["O", 0.2959, 0.559, 0.8479], ["O", 0.9469, 0.8558, 0.5537], ["Ti", 0.4328, 0.4784, 0.5721], ["O", 0.0662, 0.0433, 0.5651], ["O", 0.9961, 0.454, 0.4978], ["O", 0.2604, 0.5397, 0.7129], ["Ti", 0.1108, 0.9022, 0.5299], ["O", 0.6447, 0.6199, 0.8011], ["O", 0.945, 0.5311, 0.9243], ["O", 0.3059, 0.4491, 0.5345], ["Ti", 0.6643, 0.612, 0.5105], ["O", 0.7045, 0.8546, 0.806], ["O", 0.1774, 0.6766, 0.6441], ["O", 0.8552, 0.8568, 0.7007], ["Ti", 0.3702, 0.8583, 0.9313], ["O", 0.0723, 0.6942, 0.7212], ["O", 0.8416, 0.6126, 0.8529], ["Ti", 0.3254, 0.4438, 0.7476], ["O", 0.7905, 0.9897, 0.5289], ["Ti", 0.7872, 0.1459, 0.727], ["Ti", 0.2959, 0.2572, 0.9526], ["O", 0.5767, 0.1478, 0.982], ["Ti", 0.706, 0.2448, 0.8149], ["Ti", 0.966, 0.6356, 0.7563], ["O", 0.5622, 0.9285, 0.6945], ["O", 0.6882, 0.1092, 0.8426], ["O", 0.305, 0.7387, 0.8983], ["O", 0.5781, 0.6389, 0.8778], ["O", 0.1995, 0.5526, 0.4812], ["O", 0.0475, 0.7617, 0.4955], ["O", 0.7632, 0.7153, 0.9227], ["O", 0.8474, 0.5114, 0.7707], ["Ti", 0.6017, 0.6068, 0.9338], ["O", 0.0304, 0.1765, 0.6325], ["O", 0.0688, 0.4055, 0.6427], ["O", 0.3074, 0.9285, 0.628], ["O", 0.1685, 0.5844, 0.9449], ["Ti", 0.0326, 0.2878, 0.6787], ["O", 0.5804, 0.2907, 0.7856], ["O", 0.8851, 0.3783, 0.5678], ["Ti", 0.7048, 0.1156, 0.5232], ["Ti", 0.9122, 0.003, 0.5692], ["O", 0.6305, 0.4753, 0.7331], ["O", 0.4348, 0.5319, 0.7688], ["O", 0.743, 0.3839, 0.8363], ["O", 0.7914, 0.2373, 0.508], ["Ti", 0.2516, 0.9372, 0.6785], ["Ti", 0.8519, 0.3846, 0.5125], ["O", 0.486, 0.2158, 0.6579], ["O", 0.0227, 0.3284, 0.9488], ["O", 0.9394, 0.7362, 0.6385], ["Ti", 0.7691, 0.5269, 0.818], ["O", 0.8073, 0.2112, 0.7782], ["Ti", 0.1634, 0.5007, 0.8255], ["O", 0.1839, 0.3099, 0.4875], ["O", 0.7335, 0.4802, 0.5188], ["O", 0.5397, 0.5388, 0.6064], ["Ti", 0.7253, 0.9582, 0.847], ["O", 0.8954, 0.7601, 0.7732], ["O", 0.6631, 0.6899, 0.5592], ["Ti", 0.5634, 0.6006, 0.7496], ["Ti", 0.5763, 0.0714, 0.6771], ["O", 0.6483, 0.9811, 0.9427], ["O", 0.2522, 0.166, 0.5504], ["O", 0.6061, 0.6083, 0.4584], ["Ti", 0.3552, 0.5461, 0.4943], ["O", 0.6201, 0.643, 0.9889], ["Ti", 0.3884, 0.8583, 0.5163], ["Ti", 0.5999, 0.7441, 0.8378], ["Ti", 0.564, 0.6902, 0.5986], ["O", 0.655, 0.319, 0.6041], ["O", 0.1026, 0.3278, 0.5659], ["O", 0.0088, 0.9732, 0.4918], ["O", 0.7263, 0.3024, 0.7143], ["O", 0.2565, 0.2064, 0.6284], ["O", 0.7842, 0.711, 0.494], ["O", 0.7278, 0.0996, 0.6675], ["O", 0.9966, 0.7489, 0.9476], ["O", 0.4365, 0.3028, 0.5769], ["O", 0.1803, 0.1683, 0.977], ["Ti", 0.8073, 0.4453, 0.7165], ["O", 0.2288, 0.4095, 0.788], ["Ti", 0.3992, 0.1524, 0.5391], ["O", 0.3542, 0.7101, 0.4944], ["O", 0.6694, 0.7469, 0.7327], ["O", 0.4765, 0.9225, 0.4809], ["O", 0.1814, 0.797, 0.5653], ["O", 0.1048, 0.5519, 0.5701], ["O", 0.573, 0.1452, 0.5529], ["Ti", 0.4947, 0.0574, 0.941], ["O", 0.6848, 0.7038, 0.6452], ["O", 0.5878, 0.149, 0.7253], ["O", 0.8367, 0.9326, 0.8844], ["Ti", 0.1491, 0.4233, 0.5169], ["O", 0.4038, 0.439, 0.4575], ["O", 0.0657, 0.5845, 0.795], ["O", 0.2385, 0.9043, 0.4992], ["O", 0.8309, 0.889, 0.9754], ["O", 0.9063, 0.9752, 0.6257], ["O", 0.4057, 0.3255, 0.7206], ["O", 0.2401, 0.385, 0.931], ["O", 0.7744, 0.004, 0.749], ["O", 0.8849, 0.5362, 0.6131], ["O", 0.3966, 0.997, 0.5528], ["Ti", 0.4006, 0.6379, 0.8742], ["O", 0.6808, 0.4852, 0.9406], ["O", 0.465, 0.7997, 0.5634], ["Ti", 0.8678, 0.1356, 0.6389], ["Ti", 0.9042, 0.8205, 0.5], ["Ti", 0.016, 0.4463, 0.5955], ["Ti", 0.2062, 0.6775, 0.6971], ["Ti", 0.9585, 0.8683, 0.6632], ["O", 0.9446, 0.3804, 0.7118], ["O", 0.8247, 0.1323, 0.5858], ["Ti", 0.1426, 0.7289, 0.925], ["O", 0.8717, 0.6025, 0.7053], ["O", 0.8621, 0.8717, 0.4493], ["O", 0.531, 0.0421, 0.6205], ["O", 0.4794, 0.7719, 0.9541], ["O", 0.4421, 0.9598, 0.9009], ["Ti", 0.4407, 0.9227, 0.6022], ["O", 0.8478, 0.3789, 0.4538], ["Ti", 0.9142, 0.6593, 0.9014], ["O", 0.2144, 0.8618, 0.9503], ["O", 0.8607, 0.2978, 0.6426], ["O", 0.4929, 0.6661, 0.7046], ["O", 0.1004, 0.9263, 0.6758], ["Ti", 0.5703, 0.3043, 0.7333], ["O", 0.338, 0.5978, 0.5883], ["O", 0.0591, 0.7, 0.8808], ["O", 0.4416, 0.5586, 0.9252], ["O", 0.502, 0.8017, 0.6345], ["Ti", 0.7825, 0.4003, 0.6171], ["O", 0.9196, 0.1545, 0.6981], ["O", 0.0928, 0.4309, 0.8671], ["Ti", 0.0819, 0.4441, 0.9217], ["O", 0.3855, 0.3347, 0.988], ["Ti", 0.8291, 0.6323, 0.6538], ["O", 0.1746, 0.2705, 0.699], ["Ti", 0.1452, 0.1883, 0.5892], ["Ti", 0.3148, 0.2176, 0.6787], ["Ti", 0.5419, 0.221, 0.605], ["O", 0.4534, 0.7437, 0.8318], ["Ti", 0.7805, 0.8475, 0.751], ["O", 0.4983, 0.5433, 0.5282], ["Ti", 0.7537, 0.8722, 0.9257], ["O", 0.3164, 0.0746, 0.6961], ["O", 0.4095, 0.1654, 0.4867], ["O", 0.4009, 0.1775, 0.9262], ["O", 0.6426, 0.1097, 0.4712], ["Ti", 0.1994, 0.6634, 0.5913], ["O", 0.6353, 0.8654, 0.876], ["O", 0.7473, 0.4814, 0.6636], ["O", 0.2887, 0.8095, 0.7047], ["O", 0.3974, 0.9783, 0.9729]]}, "definitions": "The barrier for holes is the channel's valence edge less the insulator's, and that for electrons is the insulator's conduction edge less the channel's. By our own rule, the glass's valence edge passes over one filled level for every 20 anions, which in oxides usually puts it 0.2 to 0.7 eV under the highest, and with nitrogen can put it further. Its conduction edge passes over up to as many empty levels that are spread over fewer than ten atoms.", "run_times": ["r²SCAN and HSE06 on the channel's crystal in our DFT code (8 atoms): 279 s on 16 vCPUs (AMD EPYC).", "melt, quench and vibrations of the glass with PET-MAD, 6 runs (105 atoms): 1,273 to 3,228 s each on 4 vCPUs (AMD EPYC, Intel Xeon).", "r²SCAN relaxation of the glass in our DFT code, 6 runs (105 atoms): 143 to 1,404 s each on 16 vCPUs (AMD EPYC, Intel Xeon).", "levels of the glass in our DFT code, once with HSE06 and twice with dielectric-dependent PBE0, 6 runs (105 atoms): 282 to 732 s each on 16 vCPUs (AMD EPYC).", "melt and quench of the insulator on the channel with PET-MAD, 10 runs (244 atoms): 633 to 1,778 s each on 16 vCPUs (AMD EPYC, Intel Xeon).", "r²SCAN relaxation of the stack in our DFT code, 10 runs (244 atoms): 227 to 1,178 s each on 16 vCPUs (AMD EPYC, Intel Xeon)."]}